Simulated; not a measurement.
{"formula": "ZnPdBr6", "space_group": "C2/m", "property": "band gap", "method": {"name": "HSE06, without phonons or spin–orbit coupling, but for the values that name the coupling", "program": "dft", "known_error": "In our tests on nine compounds of Pd, Pt or Ir without moments, none an oxide, fluoride or chloride, HSE06 missed the measured gap by 0.3 eV on average, either way."}, "notes": ["Coordinates of k are in the reciprocal axes of the conventional cell."], "structure": {"cell": {"a": 7.905, "b": 10.412, "c": 6.398, "beta": 110.46}, "sites": [["Zn", "2a", 0, 0, 0], ["Pd", "2c", 0, 0, 0.5], ["Br", "4i", 0.2693, 0, 0.3856], ["Br", "8j", 0.1285, 0.1659, 0.7929]], "relaxed_in": "r²SCAN+rVV10", "starting_structure": "a calculated one from the Alexandria database"}, "values": {"band_gap_eV": 1.19, "gap_type": "indirect", "valence_top_at": "Γ", "conduction_bottom_at": "zone-boundary point k = (0, 1, 0.5)", "least_direct_gap_eV": 1.32, "least_direct_gap_at": "Γ", "band_gap_with_spin_orbit_eV": 1.18}, "ground_state": {"method": "r²SCAN+rVV10", "program": "dft", "energy_above_hull_meV_per_atom": 64, "band_gap_eV": 0.54, "magnetic_order": "none"}, "notes_on_the_results": {"notes": ["The gap with spin–orbit coupling is HSE06's, less the 0.01 eV that the coupling takes from the gap in r²SCAN on this structure."]}, "run_times": {"this_property": ["HSE06 single point with band energies (8 atoms, 80 k-points, bands at 8 k-points): 24 s on 16 vCPUs (Intel Xeon).", "r²SCAN single point, 2 runs (8 atoms): 8 s (40 k-points) and 28 s (160 k-points) on 4 vCPUs (Intel Xeon).", "r²SCAN single point with band energies (8 atoms, 96 k-points, bands at 173 k-points): 9 s on 16 vCPUs (Intel Xeon).", "r²SCAN single point with band energies (8 atoms, 96 k-points, bands at 20 k-points): 21 s on 4 vCPUs (Intel Xeon).", "r²SCAN+SOC single point with band energies (8 atoms, 80 k-points, with a search for the band edges over many further k-points): 18 s on 16 vCPUs (Intel Xeon).", "Together these used 17 vCPU-minutes.", "Of these, the runs added for a study of the band edges with spin–orbit coupling (methods run: r²SCAN, r²SCAN+SOC) used 11 vCPU-minutes.", "A calculation may also rest on runs that weren't added for it."]}}